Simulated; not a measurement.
{"formula": "Sr4LaMn5O13", "space_group": "Pm", "property": "refractive index and optical absorption", "method": {"name": "r²SCAN+U by independent particles, moved to HSE06's gap, without excitons, local fields, phonons or spin–orbit coupling", "program": "dft", "known_error": "We have no test on magnets, and in our tests on 54 other crystals with direct gaps over 1.2 eV, it missed the refractive index measured below the gap by 3% on average."}, "notes": ["In a magnet one shift for all transitions is crude, and those within an ion's own shell, which colour many such crystals, are missing. r²SCAN+U misplaces the f levels of La, so the transitions from or to them are unreliable.", "The onsets share the error of HSE06's gap. In our tests on 44 magnetic insulators of 3d metals, HSE06 missed the measured gap, mostly an edge of absorption, by 0.7 eV on average, and was usually too wide.", "The remaining notes are on the crystal's structure and ground state.", "In our tests on oxides, the gap in r²SCAN with a U missed measured ones by 0.5 eV on average, and was about as often too wide as too narrow.", "r²SCAN+U can choose the wrong magnetic order, or give one to a crystal that really has none."], "structure": {"cell": {"a": 8.758, "b": 3.819, "c": 8.625, "beta": 88.79}, "sites": [["Sr", "1a", 0, 0, 0], ["Sr", "1a", 0.1576, 0, 0.6026], ["Sr", "1a", 0.3724, 0, 0.2242], ["Sr", "1a", 0.7592, 0, 0.4372], ["La", "1a", 0.5974, 0, 0.8372], ["Mn", "1b", 0.0682, 0.5, 0.3152], ["Mn", "1b", 0.2863, 0.5, 0.9112], ["Mn", "1b", 0.4648, 0.5, 0.5287], ["Mn", "1b", 0.6865, 0.5, 0.127], ["Mn", "1b", 0.881, 0.5, 0.7186], ["O", "1a", 0.0406, 0, 0.3022], ["O", "1a", 0.3072, 0, 0.8876], ["O", "1a", 0.4556, 0, 0.5564], ["O", "1a", 0.7086, 0, 0.1301], ["O", "1a", 0.8713, 0, 0.72], ["O", "1b", 0.1065, 0.5, 0.7978], ["O", "1b", 0.1674, 0.5, 0.1197], ["O", "1b", 0.275, 0.5, 0.4268], ["O", "1b", 0.4855, 0.5, 1.0034], ["O", "1b", 0.5919, 0.5, 0.3225], ["O", "1b", 0.6395, 0.5, 0.6559], ["O", "1b", 0.8004, 0.5, 0.9311], ["O", "1b", 0.9469, 0.5, 0.5057]], "relaxed_in": "r²SCAN+U (U = 1.7 eV on Mn)", "starting_structure": "a calculated one from the Materials Project"}, "values": {"refractive_index_at_long_wavelengths": 2.21, "electronic_permittivity": 4.87, "refractive_index_at_589_nm": 2.34, "refractive_index_at_589_nm_by_polarisation": {"along b": 2.27, "at 26° from c": 2.33, "at 25° from a": 2.41}, "birefringence_at_long_wavelengths": 0.057, "birefringence_at_589_nm": 0.145, "abbe_number": null, "onset_of_direct_absorption_at_1_per_μm_eV": 2.79, "onset_above_band_gap_eV": 0.17, "onset_of_direct_absorption_at_10_per_μm_eV": 3.13, "direct_absorption_at_589_nm_per_μm": 0, "efficiency_of_an_ideal_solar_cell_0.5_μm_thick_by_direct_absorption_percent": 6.8}, "ground_state": {"method": "r²SCAN+U", "program": "dft", "energy_above_hull_meV_per_atom": 2, "magnetic_order": "antiferromagnetic"}, "notes_on_the_results": {"notes": ["Every transition is moved up by 1.34 eV, which makes the least direct gap 2.71 eV, as in HSE06. The band gap in HSE06 is 2.63 eV, and without phonons nothing is absorbed between the two.", "The transition across r²SCAN+U's least direct gap is weak: its Kane energy 2|p|²/m is 0.01 eV, as a mean over polarisations. No transition at that point up to 3.0 eV higher has a mean Kane energy of 1 eV.", "Some polarisation reaches 1 per μm at 2.75 eV, and at 3.17 eV all of them do, a spread of 0.42 eV. The first polarisation lies along b and the last at 20° from c, 90° apart.", "Up to 10 eV, the mean ε₂, smoothed by 0.1 eV, has peaks of 3.8 at 3.5 eV, 3.2 at 4.4 eV and 4.9 at 7.0 eV.", "The mean index rises by 0.1461 from 656 to 486 nm, for an Abbe number of 9.2, which doesn't count, since the crystal absorbs at or near those wavelengths.", "Sunlight (AM1.5G) offers 4.8 mA/cm² above the band gap of 2.63 eV, of which a film 500 nm thick on a mirror, with no reflection at its front, absorbs 3.2 by direct transitions. With only the radiative loss of a perfect absorber with that gap, a film's efficiency would be 6.8%."]}, "run_times": {"this_property": ["HSE06 single point with band energies (46 atoms, 18 k-points, bands at 6 k-points, spin-polarised): 2.0 min on 32 vCPUs (AMD EPYC).", "r²SCAN+U single point with independent-particle optics (46 atoms, 96 k-points, 48-point k-mesh for the optics, 446 bands, k·p interpolation between the k-points, spin-polarised): 6.4 min on 16 vCPUs (AMD EPYC).", "r²SCAN+U single point with independent-particle optics (46 atoms, 96 k-points, 1 k-point for the optics, 172 empty bands, spin-polarised): 2.9 min on 16 vCPUs (AMD EPYC).", "Together these used 3.5 vCPU-hours."]}}